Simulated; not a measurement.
{"formula": "NaBa3NbO6", "space_group": "R-3c", "property": "infrared spectrum", "method": {"name": "r²SCAN, from the harmonic vibrations at Γ and the Born charges", "program": "dft", "known_error": "In our tests of r²SCAN on 200 measured infrared and Raman lines of 41 crystals, half of the frequencies were within 1.6% and nine in ten within 7%, soft ones worst, but no intensity was compared with a measurement."}, "notes": ["By symmetry, the optical modes are 4A1g + 10Eg, seen in Raman spectra alone; 6A2u + 11Eu, seen in infrared spectra alone; and 5A1u + 6A2g, seen in neither.", "Only a few kinds of bond are examined in naming a mode's motion, so it may also stretch others.", "The lines are at their harmonic, transverse frequencies. Stability away from Γ wasn't calculated. Intensities are areas, averaged over directions and for a mole of the formula as it's written. A relative one has the largest as 100, and is null where symmetry forbids the line. Brackets give the direction of the field that is absorbed. Only the main shares of the kinetic energy are given.", "The remaining notes are on the crystal's structure and ground state.", "In a wide-gap oxide of Ti, V, Nb, Ta, Mo or W, the gap in r²SCAN is typically 0 to 15% below the measured edge of absorption, by our tests."], "caution": "Some of these results are doubtful; see the notes after them.", "values": {"infrared_active_lines": 17, "strongest_line_cm-1": 316, "its_intensity_km_per_mol": 2436, "total_intensity_km_per_mol": 10519, "highest_polar_longitudinal_frequency_cm-1": 611, "lines": [{"frequency_cm-1": 75, "symmetry": "Eu (⊥ c)", "relative_intensity": 0, "raman_active": false, "kinetic_energy": "Ba 95%"}, {"frequency_cm-1": 78, "symmetry": "A2u (∥ c)", "relative_intensity": 0, "raman_active": false, "kinetic_energy": "Ba 78%"}, {"frequency_cm-1": 84, "symmetry": "A1g", "relative_intensity": null, "raman_active": true, "kinetic_energy": "Ba 100%"}, {"frequency_cm-1": 89, "symmetry": "A2g", "relative_intensity": null, "raman_active": false, "kinetic_energy": "Ba 99%"}, {"frequency_cm-1": 94, "symmetry": "Eg", "relative_intensity": null, "raman_active": true, "kinetic_energy": "Ba 96%"}, {"frequency_cm-1": 102, "symmetry": "A1u", "relative_intensity": null, "raman_active": false, "kinetic_energy": "Ba 87%"}, {"frequency_cm-1": 104, "symmetry": "Eu (⊥ c)", "relative_intensity": 0, "raman_active": false, "kinetic_energy": "Ba 81%"}, {"frequency_cm-1": 110, "symmetry": "Eg", "relative_intensity": null, "raman_active": true, "kinetic_energy": "Ba 85%"}, {"frequency_cm-1": 121, "symmetry": "Eg", "relative_intensity": null, "raman_active": true, "kinetic_energy": "Ba 88%"}, {"frequency_cm-1": 130, "symmetry": "A2u (∥ c)", "relative_intensity": 7, "raman_active": false, "kinetic_energy": "Ba 52%, Nb 23%"}, {"frequency_cm-1": 142, "symmetry": "A2g", "relative_intensity": null, "raman_active": false, "kinetic_energy": "Ba 80%, O 19%"}, {"frequency_cm-1": 145, "symmetry": "Eu (⊥ c)", "relative_intensity": 85, "raman_active": false, "kinetic_energy": "O 45%, Ba 29%, Na 22%"}, {"frequency_cm-1": 150, "symmetry": "A2g", "relative_intensity": null, "raman_active": false, "kinetic_energy": "O 81%, Ba 19%", "motion": "turns NbO₆ groups"}, {"frequency_cm-1": 168, "symmetry": "Eu (⊥ c)", "relative_intensity": 7, "raman_active": false, "kinetic_energy": "Nb 44%, O 32%, Na 22%", "motion": "shifts NbO₆ groups"}, {"frequency_cm-1": 172, "symmetry": "A1u", "relative_intensity": null, "raman_active": false, "kinetic_energy": "Nb 53%, O 35%", "motion": "shifts NbO₆ groups"}, {"frequency_cm-1": 173, "symmetry": "Eg", "relative_intensity": null, "raman_active": true, "kinetic_energy": "Na 56%, Ba 25%, O 19%"}, {"frequency_cm-1": 180, "symmetry": "Eu (⊥ c)", "relative_intensity": 6, "raman_active": false, "kinetic_energy": "Na 43%, O 22%, Ba 18%"}, {"frequency_cm-1": 181, "symmetry": "A1g", "relative_intensity": null, "raman_active": true, "kinetic_energy": "O 100%", "motion": "turns NbO₆ groups"}, {"frequency_cm-1": 194, "symmetry": "Eg", "relative_intensity": null, "raman_active": true, "kinetic_energy": "O 89%", "motion": "turns NbO₆ groups"}, {"frequency_cm-1": 202, "symmetry": "A2u (∥ c)", "relative_intensity": 2, "raman_active": false, "kinetic_energy": "O 96%", "motion": "bends NbO₆ groups"}, {"frequency_cm-1": 206, "symmetry": "Eg", "relative_intensity": null, "raman_active": true, "kinetic_energy": "O 79%, Na 17%", "motion": "turns NbO₆ groups"}, {"frequency_cm-1": 244, "symmetry": "A1u", "relative_intensity": null, "raman_active": false, "kinetic_energy": "O 99%", "motion": "bends NbO₆ groups"}, {"frequency_cm-1": 249, "symmetry": "Eu (⊥ c)", "relative_intensity": 2, "raman_active": false, "kinetic_energy": "O 98%", "motion": "bends NbO₆ groups"}, {"frequency_cm-1": 260, "symmetry": "A2u (∥ c)", "relative_intensity": 60, "raman_active": false, "kinetic_energy": "Na 54%, O 44%"}, {"frequency_cm-1": 266, "symmetry": "Eu (⊥ c)", "relative_intensity": 10, "raman_active": false, "kinetic_energy": "O 98%", "motion": "bends NbO₆ groups"}, {"frequency_cm-1": 270, "symmetry": "A2g", "relative_intensity": null, "raman_active": false, "kinetic_energy": "Na 98%"}, {"frequency_cm-1": 316, "symmetry": "Eu (⊥ c)", "relative_intensity": 100, "raman_active": false, "kinetic_energy": "Nb 56%, O 35%", "motion": "bends NbO₆ groups"}, {"frequency_cm-1": 344, "symmetry": "A2u (∥ c)", "relative_intensity": 25, "raman_active": false, "kinetic_energy": "Nb 42%, O 30%, Na 27%", "motion": "bends NbO₆ groups"}, {"frequency_cm-1": 355, "symmetry": "Eu (⊥ c)", "relative_intensity": 28, "raman_active": false, "kinetic_energy": "O 64%, Nb 33%", "motion": "bends NbO₆ groups"}, {"frequency_cm-1": 366, "symmetry": "Eg", "relative_intensity": null, "raman_active": true, "kinetic_energy": "O 100%", "motion": "bends NbO₆ groups"}, {"frequency_cm-1": 373, "symmetry": "A2g", "relative_intensity": null, "raman_active": false, "kinetic_energy": "O 99%", "motion": "bends NbO₆ groups"}, {"frequency_cm-1": 383, "symmetry": "Eg", "relative_intensity": null, "raman_active": true, "kinetic_energy": "O 100%", "motion": "bends NbO₆ groups"}, {"frequency_cm-1": 388, "symmetry": "A1u", "relative_intensity": null, "raman_active": false, "kinetic_energy": "O 69%, Nb 30%", "motion": "bends NbO₆ groups"}, {"frequency_cm-1": 410, "symmetry": "A1g", "relative_intensity": null, "raman_active": true, "kinetic_energy": "O 100%", "motion": "bends NbO₆ groups"}, {"frequency_cm-1": 412, "symmetry": "Eu (⊥ c)", "relative_intensity": 3, "raman_active": false, "kinetic_energy": "O 98%", "motion": "stretches Nb–O antisymmetrically"}, {"frequency_cm-1": 423, "symmetry": "A2u (∥ c)", "relative_intensity": 38, "raman_active": false, "kinetic_energy": "O 96%", "motion": "stretches Nb–O antisymmetrically"}, {"frequency_cm-1": 465, "symmetry": "Eg", "relative_intensity": null, "raman_active": true, "kinetic_energy": "O 100%", "motion": "stretches Nb–O antisymmetrically"}, {"frequency_cm-1": 473, "symmetry": "A1u", "relative_intensity": null, "raman_active": false, "kinetic_energy": "O 95%", "motion": "stretches Nb–O antisymmetrically"}, {"frequency_cm-1": 477, "symmetry": "Eu (⊥ c)", "relative_intensity": 58, "raman_active": false, "kinetic_energy": "O 91%", "motion": "stretches Nb–O antisymmetrically"}, {"frequency_cm-1": 508, "symmetry": "Eg", "relative_intensity": null, "raman_active": true, "kinetic_energy": "O 99%", "motion": "stretches Nb–O antisymmetrically"}, {"frequency_cm-1": 674, "symmetry": "A2g", "relative_intensity": null, "raman_active": false, "kinetic_energy": "O 100%", "motion": "stretches Nb–O symmetrically"}, {"frequency_cm-1": 675, "symmetry": "A1g", "relative_intensity": null, "raman_active": true, "kinetic_energy": "O 100%", "motion": "stretches Nb–O symmetrically"}]}, "structure": {"cell": {"a": 10.29, "c": 11.934}, "sites": [["Na", "6a", 0, 0, 0.25], ["Ba", "18e", 0.3525, 0, 0.25], ["Nb", "6b", 0, 0, 0], ["O", "36f", 0.0204, 0.1688, 0.4019]], "relaxed_in": "r²SCAN", "starting_structure": "a calculated one from the Materials Project"}, "ground_state": {"method": "r²SCAN", "program": "dft", "energy_above_hull_meV_per_atom": 0, "magnetic_order": "none"}, "notes_on_the_results": {"notes": ["The second strongest line, at 145 cm⁻¹, is 85% as strong as the strongest, so a small error could make them change places.", "The Born charges, as means over directions and each element's atoms, are 1.01 for Na, 2.76 for Ba, 6.33 for Nb and −2.61 for O. A line's dipole needn't follow from the mean Born charges, since their principal values run from 0.82 to 1.38 for Na, from 2.22 to 3.36 for Ba and from −4.06 to −1.75 for O."]}, "run_times": {"this_property": ["r²SCAN DFPT Γ-point phonons, permittivity and Born charges with their ground state (22 atoms, 32 k-points, further k-points of its own for the field's response): 4.5 min on 4 vCPUs (Intel Xeon Platinum 8259CL)."]}}